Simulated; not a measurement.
{"formula": "RbK3(SO4)2", "space_group": "P-3m1", "property": "electric field gradients and quadrupole couplings", "method": {"name": "r²SCAN", "program": "dft", "known_error": "In our tests on 74 crystals, 83 quadrupole couplings of various elements lay typically 10% from the measured ones, and within 25% four times in five, though small ones can be far off."}, "notes": ["The gradients are for atoms at rest. Vzz is the tensor's principal value of largest size. A coupling is the size of eQVzz/h, for the isotope's tabulated quadrupole moment Q (Stone, IAEA, INDC(NDS)-0833, 2021). A site's number counts its element's sites in the structure's order.", "The remaining notes are on the crystal's structure and ground state.", "The gap in r²SCAN is typically 20 to 30% too narrow, by our tests."], "structure": {"cell": {"a": 5.783, "c": 8.406}, "sites": [["Rb", "1a", 0, 0, 0], ["K", "1b", 0, 0, 0.5], ["K", "2d", "1/3", "2/3", 0.2298], ["S", "2d", "1/3", "2/3", 0.7041], ["O", "2d", "1/3", "2/3", 0.5294], ["O", "6i", 0.1936, 0.8064, 0.765]], "relaxed_in": "r²SCAN", "starting_structure": "a calculated one, made by putting other elements into a structure from the Materials Project or the Crystallography Open Database and relaxing it with the learned potential PET-OMat"}, "values": {"sites": {"Rb": {"Vzz_1e21_V_per_m2": -7.73, "asymmetry": 0.0, "isotope": "87Rb", "quadrupole_coupling_size_MHz": 24.9, "highest_NQR_line_MHz": 12.5}, "K1": {"Vzz_1e21_V_per_m2": -1.28, "asymmetry": 0.0, "Vzz_axis": "along c", "isotope": "39K", "quadrupole_coupling_size_MHz": 1.87, "highest_NQR_line_MHz": 0.933}, "K2": {"Vzz_1e21_V_per_m2": 1.18, "asymmetry": 0.0, "Vzz_axis": "along c (towards a neighbouring O)", "isotope": "39K", "quadrupole_coupling_size_MHz": 1.72, "highest_NQR_line_MHz": 0.86}, "S": {"Vzz_1e21_V_per_m2": -0.87, "asymmetry": 0.0, "isotope": "33S", "quadrupole_coupling_size_MHz": 1.47, "highest_NQR_line_MHz": 0.733}, "O1": {"Vzz_1e21_V_per_m2": 13.2, "asymmetry": 0.0, "isotope": "17O", "quadrupole_coupling_size_MHz": 8.15, "highest_NQR_line_MHz": 2.44}, "O2": {"Vzz_1e21_V_per_m2": 13.2, "asymmetry": 0.05, "isotope": "17O", "quadrupole_coupling_size_MHz": 8.15, "highest_NQR_line_MHz": 2.44}}}, "ground_state": {"method": "r²SCAN", "program": "dft", "energy_above_hull_meV_per_atom": 49, "magnetic_order": "none"}, "run_times": {"this_property": ["r²SCAN single point with electric field gradients (14 atoms, 240 k-points): 11 s on 4 vCPUs (Intel Xeon)."]}}